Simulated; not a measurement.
{"formula": "Mg3ZnO4", "space_group": "P4/mmm", "property": "surface energy and band edges", "of": {"face": "(0 0 1)", "terminations": ["MgO, with MgO at 2.10 Å and MgO at 4.20 Å beneath it as cut", "ZnO, with MgO at 2.12 Å beneath it as cut"]}, "method": {"name": "r²SCAN on a slab, with HSE06 for the band edges that are marked so", "program": "dft", "known_error": "In our tests on ten faces, ionisation energies were on average 0.4 eV off in HSE06 and 0.8 in r²SCAN, and up to 1.1 and 1.7 too low (MgO), and seven faces' affinities 0.3 and 0.4 eV off on average, and up to 0.9 and 1.2; the surface energy is untested."}, "notes": ["The band edges are the crystal's own, and leave out the face's states in the gap, which either side may hold.", "The cut breaks 11.2 Mg–O (2.11 Å) and 11.2 Zn–O (2.13 Å) bonds per nm², for the two new faces together.", "The slab's two sides differ, so its energy and stress are their means, and any pair of numbers is in the order of the terminations.", "The slab is bare and stoichiometric. A learned potential (PET-OMat) chose its cut and starting positions, from which r²SCAN relaxed it, with its middle held. A reconstruction may have been missed.", "The remaining notes are on the crystal's structure and ground state.", "The gap in r²SCAN is typically 20 to 30% too narrow, by our tests."], "structure": {"cell": {"a": 2.987, "c": 8.439}, "sites": [["Mg", "1a", 0, 0, 0], ["Mg", "2h", 0.5, 0.5, 0.2505], ["Zn", "1b", 0, 0, 0.5], ["O", "1c", 0.5, 0.5, 0], ["O", "1d", 0.5, 0.5, 0.5], ["O", "2g", 0, 0, 0.2476]], "relaxed_in": "r²SCAN", "starting_structure": "a calculated one from the Alexandria database", "slab": {"atoms": 24, "thickness_A": 25.3, "surface_cell": {"a": 2.99, "b": 2.99, "gamma": 90.0}}}, "values": {"mean_surface_energy_J_per_m2": 0.98, "ionisation_energy_eV": [4.52, 5.26], "electron_affinity_eV": [1.14, 1.89], "ionisation_energy_hse06_eV": [5.36, 5.95], "electron_affinity_hse06_eV": [0.83, 1.42], "filled_surface_states_above_valence_top_eV": 0.17, "empty_surface_states_below_conduction_bottom_eV": 1.04, "mean_tensile_surface_stress_averaged_over_directions_N_per_m": 4.1, "outer_atoms_move_out_from_slab_middle_A": [{"Mg": -0.04, "O": 0.03}, {"Zn": -0.01, "O": 0.01}]}, "ground_state": {"method": "r²SCAN", "program": "dft", "energy_above_hull_meV_per_atom": 24, "magnetic_order": "none"}, "run_times": {"this_property": ["The learned potential PET-OMat, first guess at the structure, which DFT may not use (8 atoms): 14 s on 4 vCPUs (Intel Xeon).", "The learned potential PET-OMat, screening and relaxations of candidate slabs, 3 runs (at most 128 atoms): from 27 s (1 face) to 2.2 min (13 faces) on 16 vCPUs, summing to 3.5 min.", "r²SCAN single point, 11 runs: from 5 s (8 atoms, 147 k-points) to 31 s (40 atoms, 9 k-points, cell with vacuum) on 4 vCPUs (AMD EPYC), summing to 2.3 min.", "r²SCAN single point, 7 runs (cell with vacuum): from 14 s (80 atoms, 3 k-points) to 51 s (128 atoms, 10 k-points) on 16 vCPUs (AMD EPYC), summing to 3.2 min.", "r²SCAN relaxation in a fixed cell (16 atoms, 36 k-points, cell with vacuum, 4 steps): 12 s on 4 vCPUs (AMD EPYC).", "r²SCAN relaxation in a fixed cell, 7 runs (cell with vacuum): from 7 s (24 atoms, 36 k-points, 3 steps) to 41 s (128 atoms, 4 k-points, 5 steps) on 16 vCPUs (AMD EPYC), summing to 2.3 min.", "r²SCAN single point with band energies, 4 runs (cell with vacuum): from 13 s (24 atoms, 49 k-points, bands at 38 k-points) to 91 s (64 atoms, 15 k-points, bands at 32 k-points) on 16 vCPUs (AMD EPYC), summing to 3.7 min.", "r²SCAN single point with band energies (8 atoms, 147 k-points, bands at 1 k-point): 6 s on 4 vCPUs (AMD EPYC).", "HSE06 single point with band energies (8 atoms, 147 k-points, bands at 3 k-points): 9 s on 16 vCPUs (AMD EPYC).", "HSE06 single point, 4 runs (cell with vacuum): from 19 s (16 atoms, 25 k-points) to 42 min (80 atoms, 3 k-points) on 16 vCPUs (AMD EPYC), summing to 51 min.", "Together these used 17 vCPU-hours.", "These runs were for 4 cuts of its faces together."]}}